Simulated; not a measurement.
{"material": "amorphous SiO₂/largely crystalline HfO₂ with an oxide layer of 50% B and 50% Ca, at 10.9×10¹⁴ cations/cm²", "family": "thinner and thicker dipole layers between amorphous silica and largely crystalline hafnia", "design": {"dopant": "B", "codopant": "Ca", "share": 50, "cations": 12}, "added_cations_1e14_per_cm2": {"B": 5.44, "Ca": 5.44}, "method": "Learned potentials made this structure. NEP89 quenched the two films, and PET-MAD relaxed them, and then, with every mass set to 25 u, melted the middle of the stack at 5000 K, held it at 3200 K for 4.5 ps, cooled it to 1400 K in 9 ps and then to 100 K, and relaxed it. r²SCAN at 500 eV (PAW, Γ point, dipole correction) then relaxed it for up to 12 steps, towards 0.12 eV/Å. Atoms tagged 0 stayed where the potentials put them, and those tagged 2 moved as one body. The undoped stacks' and crystalline oxides' values were calculated beforehand in the DFT code, with the same PAW files. A threshold shift is the vacuum step of a blank, which is the same stack with a layer of HfO₂, less this stack's. The blank's layer has as many cations as this one. What HSE06 adds to the blank is taken from a blank with eight. No cell was tested for whether bonds still join the silica to the hafnia.", "check_against_measurements": "At this dose the method failed its check. With La, Al and Y, mean shifts from the blank were 0.37 V off, where predicting no shift gives 0.29, though the three came out in the measured order. From the stack with no layer, which wasn't the check's zero, they were 0.20 V off. The measured values were interpolated or scaled from other doses, and the other elements and quantities are unchecked at this one. No measured shift was compared for B. No measured shift was compared for Ca.", "limits": "There is no silicon channel, gate metal or fixed charge, and the layer was put at the interface by hand. The potentials have no explicit long-range electrostatics. PET-MAD's energies favour large dipoles more than r²SCAN's do, so it probably exaggerates differences between layers. The slab's free faces can set its gap. The melt's height is fixed by an assumed volume for each oxide, which the added thickness mostly repeats.", "note": "This is one small glass. Its step scatters from glass to glass by 0.6 to 1.2 V, depending on the layer, so only the mean of many is a prediction. A state's shares are as the DFT code divides it among the atoms, and another division would give other shares.", "zero_of_the_shifts": "The blank only adds HfO₂ to HfO₂, which should shift nothing, yet its vacuum step lies 0.41 ± 0.05 V from that of the stack with no layer, for an unknown cause. So the zero of these shifts is unsure by about that much, and those from the blank were mostly more negative than the measured ones.", "threshold_shift_of_all_cells_V": {"mean": -0.853, "standard_error": 0.074, "cells": 128, "mean_from_the_stack_with_no_layer": -0.443}, "r2SCAN": {"vacuum_step_hafnia_less_silica_eV": -1.237, "slab_gap_eV": 3.864, "highest_filled_state_shares": {"O": 0.93, "Si": 0.0, "Hf": 0.01, "B": 0.03, "Ca": 0.02}, "lowest_empty_state_shares": {"O": 0.39, "Si": 0.0, "Hf": 0.61, "B": 0.0, "Ca": 0.0}, "threshold_shift_V": -0.519, "largest_force_left_eV_per_angstrom": 0.135, "dopants": {"B": {"effective_coordination_number": 2.76, "oxygen_bond_angstrom": 1.353, "share_of_its_oxygens_on_Si": 0.12, "share_of_its_oxygens_on_Hf": 0.5}, "Ca": {"effective_coordination_number": 5.12, "oxygen_bond_angstrom": 2.332, "share_of_its_oxygens_on_Si": 0.41, "share_of_its_oxygens_on_Hf": 0.52}}, "Si_O_Si_bridges": 43, "oxygens_on_one_Si": 10, "O_O_bonds": 0}, "structure_from_the_learned_potentials": {"cell_angstrom": [10.5, 10.5, 30.0], "elements": "O Si O Si O O O O O O Si O Si O O O O Si O Si O O O Si O O Si O O O O Si Si Si O O Si O Si O O O O O O O Si Si Si O Si O Si Si O Si O O O O Si O Si Si O O O O O O Si O O Hf O O Hf Hf Hf Hf O Hf O O Hf O Hf Hf Hf Hf O Hf O O O Hf O O Hf Hf O O O O O O O O O O O Hf Hf O O O O O Hf O Hf Hf O Hf Hf O O O Hf O O O O O O O Hf O O O O O O O O O B O Ca O Ca B O Ca O O B O B Ca B O O O O Ca O O O Ca B", "tags": "011100111010010010100100011001100000111000110001110100000111101111111011211212222112122221111221122112222122121211212221211211122221121111121211111111111111111111111111111", "positions_angstrom": [[3.092, 1.121, 7.836], [0.765, 7.71, 12.11], [5.245, 5.923, 10.208], [5.713, 9.201, 10.98], [2.183, 6.984, 6.044], [3.866, 6.94, 8.085], [1.67, 2.198, 9.84], [0.013, 7.609, 10.669], [0.318, 1.515, 12.944], [9.058, 6.115, 8.754], [2.748, 9.838, 10.958], [5.565, 9.463, 7.677], [1.804, 0.98, 8.801], [0.426, 5.064, 10.341], [3.583, 2.873, 6.021], [0.832, 9.074, 6.683], [9.096, 1.875, 10.918], [8.568, 6.41, 7.243], [1.881, 10.102, 9.64], [7.041, 9.083, 8.239], [3.903, 4.361, 8.318], [0.164, 8.486, 13.422], [1.005, 6.893, 8.356], [4.42, 4.039, 6.804], [9.868, 6.897, 6.354], [5.844, 7.886, 11.918], [5.598, 1.843, 11.26], [9.535, 0.22, 5.675], [8.294, 2.97, 8.304], [7.066, 5.459, 16.655], [4.166, 9.268, 10.471], [8.001, 0.454, 6.207], [0.483, 0.132, 6.409], [3.167, 1.306, 6.23], [6.786, 10.088, 5.47], [8.024, 4.979, 6.62], [1.753, 5.125, 11.296], [6.776, 5.336, 12.398], [8.35, 4.849, 12.131], [7.524, 7.674, 7.485], [7.779, 2.079, 6.029], [0.487, 0.898, 7.856], [6.859, 9.043, 9.837], [9.276, 6.029, 12.601], [7.997, 10.326, 7.737], [5.934, 3.531, 7.011], [3.774, 6.914, 6.44], [8.152, 2.845, 9.945], [2.696, 2.281, 11.084], [2.02, 8.802, 11.942], [7.532, 3.424, 6.953], [4.35, 5.836, 12.867], [3.947, 5.738, 9.192], [5.308, 9.598, 6.08], [4.627, 8.132, 5.729], [0.841, 7.464, 6.832], [4.285, 0.281, 5.663], [6.68, 2.206, 10.141], [5.811, 0.199, 11.684], [8.495, 0.846, 13.518], [9.297, 1.961, 12.566], [4.343, 5.45, 5.976], [10.462, 6.412, 9.53], [5.492, 6.244, 11.832], [8.273, 4.323, 10.582], [1.496, 6.26, 12.475], [2.266, 3.664, 11.845], [2.771, 5.803, 10.263], [8.727, 3.446, 12.974], [1.712, 0.873, 5.598], [9.592, 10.018, 16.604], [4.194, 2.208, 10.485], [3.663, 3.031, 22.524], [6.518, 7.914, 19.208], [4.864, 2.445, 15.586], [8.864, 8.278, 24.478], [1.114, 8.022, 17.949], [10.16, 3.027, 24.106], [2.249, 8.279, 23.006], [4.912, 3.027, 24.108], [6.384, 10.027, 22.716], [6.222, 1.008, 19.104], [4.887, 8.366, 20.28], [8.913, 6.526, 22.521], [9.08, 10.162, 20.142], [8.863, 1.28, 24.478], [10.16, 6.526, 24.106], [10.162, 10.026, 24.107], [7.497, 1.277, 23.003], [8.764, 5.084, 17.624], [2.476, 8.285, 20.936], [3.678, 2.831, 20.452], [9.76, 5.139, 15.854], [8.912, 10.026, 22.521], [3.614, 8.28, 24.482], [1.372, 4.801, 19.082], [8.265, 10.391, 15.724], [3.614, 4.784, 24.482], [2.248, 4.78, 23.007], [3.676, 6.715, 20.457], [0.372, 3.913, 17.48], [0.805, 4.777, 24.529], [3.614, 1.28, 24.481], [8.864, 4.779, 24.479], [1.135, 6.529, 22.718], [2.471, 6.511, 18.842], [8.914, 3.027, 22.52], [6.057, 8.276, 24.526], [10.278, 8.499, 19.942], [6.386, 3.027, 22.718], [2.125, 9.723, 18.574], [4.912, 10.026, 24.108], [1.014, 10.4, 13.961], [7.864, 8.184, 20.892], [6.056, 1.277, 24.529], [9.65, 0.107, 18.114], [1.135, 3.027, 22.719], [1.135, 10.029, 22.718], [7.498, 4.777, 23.003], [7.671, 1.327, 20.716], [2.247, 1.278, 23.007], [9.378, 6.777, 20.383], [10.304, 4.697, 20.425], [7.497, 8.278, 23.003], [3.495, 10.018, 20.194], [2.712, 4.8, 20.848], [4.856, 1.159, 20.559], [3.663, 10.028, 22.523], [4.911, 6.526, 24.107], [6.384, 6.527, 22.716], [3.664, 6.53, 22.522], [9.925, 8.433, 16.705], [5.516, 3.569, 19.856], [0.806, 8.278, 24.53], [7.436, 4.636, 20.852], [10.188, 1.412, 20.227], [9.012, 3.004, 20.408], [1.644, 4.85, 15.623], [8.417, 3.416, 18.594], [0.806, 1.276, 24.53], [5.594, 5.94, 19.992], [6.056, 4.776, 24.528], [7.29, 7.758, 14.661], [2.196, 7.88, 16.373], [2.72, 0.774, 11.858], [6.997, 1.783, 15.054], [6.035, 2.046, 16.086], [0.304, 0.259, 15.776], [2.965, 6.346, 14.749], [5.458, 9.442, 14.992], [1.065, 1.37, 18.369], [6.193, 4.701, 20.2], [5.822, 7.408, 17.409], [3.767, 9.442, 16.613], [4.723, 10.292, 18.504], [10.456, 6.291, 18.474], [6.385, 8.586, 14.845], [8.034, 6.533, 18.942], [7.951, 0.856, 14.786], [5.601, 4.264, 14.22], [0.513, 4.614, 16.226], [6.379, 1.867, 17.373], [2.788, 10.444, 14.608], [2.488, 3.106, 18.884], [2.412, 1.207, 20.842], [4.711, 0.87, 13.938], [5.51, 2.559, 12.666], [7.351, 9.802, 19.015], [4.95, 5.956, 15.707], [9.343, 6.985, 14.612], [5.92, 6.265, 16.578]]}, "structure_after_r2SCAN": {"cell_angstrom": [10.5, 10.5, 30.0], "elements": "O Si O Si O O O O O O Si O Si O O O O Si O Si O O O Si O O Si O O O O Si Si Si O O Si O Si O O O O O O O Si Si Si O Si O Si Si O Si O O O O Si O Si Si O O O O O O Si O O Hf O O Hf Hf Hf Hf O Hf O O Hf O Hf Hf Hf Hf O Hf O O O Hf O O Hf Hf O O O O O O O O O O O Hf Hf O O O O O Hf O Hf Hf O Hf Hf O O O Hf O O O O O O O Hf O O O O O O O O O B O Ca O Ca B O Ca O O B O B Ca B O O O O Ca O O O Ca B", "tags": "011100111010010010100100011001100000111000110001110100000111101111111011211212222112122221111221122112222122121211212221211211122221121111121211111111111111111111111111111", "positions_angstrom": [[3.092, 1.121, 7.836], [0.583, 7.655, 12.094], [5.255, 5.885, 10.174], [5.631, 9.121, 10.965], [2.183, 6.984, 6.044], [3.866, 6.94, 8.085], [1.645, 2.197, 9.833], [-0.057, 7.599, 10.611], [0.227, 1.446, 12.903], [9.058, 6.115, 8.754], [2.643, 9.811, 11.0], [5.565, 9.463, 7.677], [1.804, 0.98, 8.801], [0.425, 5.032, 10.288], [3.583, 2.873, 6.021], [0.832, 9.074, 6.683], [9.097, 1.861, 10.839], [8.568, 6.41, 7.243], [1.865, 10.101, 9.637], [7.041, 9.083, 8.239], [3.903, 4.361, 8.318], [-0.116, 8.375, 13.371], [1.005, 6.893, 8.356], [4.42, 4.039, 6.804], [9.868, 6.897, 6.354], [5.828, 7.811, 11.893], [5.544, 1.763, 11.207], [9.535, 0.22, 5.675], [8.294, 2.97, 8.304], [6.659, 5.125, 16.246], [4.035, 9.121, 10.591], [8.001, 0.454, 6.207], [0.483, 0.132, 6.409], [3.167, 1.306, 6.23], [6.786, 10.088, 5.47], [8.024, 4.979, 6.62], [1.745, 5.115, 11.244], [6.744, 5.286, 12.377], [8.302, 4.812, 12.055], [7.524, 7.674, 7.485], [7.779, 2.079, 6.029], [0.487, 0.898, 7.856], [6.791, 9.0, 9.825], [9.247, 6.007, 12.448], [7.997, 10.326, 7.737], [5.934, 3.531, 7.011], [3.774, 6.914, 6.44], [8.114, 2.81, 9.914], [2.695, 2.275, 11.053], [1.758, 8.894, 11.999], [7.532, 3.424, 6.953], [4.275, 5.736, 12.766], [3.947, 5.738, 9.192], [5.308, 9.598, 6.08], [4.627, 8.132, 5.729], [0.841, 7.464, 6.832], [4.285, 0.281, 5.663], [6.659, 2.14, 10.126], [5.723, 0.13, 11.619], [8.351, 0.817, 13.335], [9.237, 1.933, 12.481], [4.343, 5.45, 5.976], [10.458, 6.391, 9.502], [5.455, 6.18, 11.805], [8.198, 4.298, 10.518], [1.432, 6.257, 12.409], [2.269, 3.664, 11.809], [2.757, 5.828, 10.24], [8.692, 3.421, 12.894], [1.712, 0.873, 5.598], [9.164, 9.734, 16.343], [4.164, 2.159, 10.4], [3.115, 2.576, 22.176], [6.034, 7.483, 18.934], [4.711, 2.319, 15.404], [8.315, 7.822, 24.13], [0.673, 7.606, 17.632], [9.612, 2.571, 23.758], [1.701, 7.824, 22.657], [4.364, 2.572, 23.76], [5.836, 9.572, 22.368], [5.707, 0.546, 18.842], [4.364, 7.912, 19.956], [8.364, 6.071, 22.172], [8.594, 9.774, 19.839], [8.315, 0.824, 24.13], [9.612, 6.071, 23.758], [9.613, 9.571, 23.759], [6.949, 0.822, 22.654], [8.334, 4.708, 17.279], [1.944, 7.818, 20.58], [3.146, 2.384, 20.113], [9.365, 4.908, 15.523], [8.364, 9.57, 22.173], [3.066, 7.824, 24.134], [0.874, 4.374, 18.738], [7.922, 10.131, 15.361], [3.066, 4.328, 24.134], [1.7, 4.325, 22.658], [3.167, 6.261, 20.12], [-0.145, 3.549, 17.114], [0.256, 4.322, 24.18], [3.066, 0.825, 24.133], [8.316, 4.323, 24.131], [0.587, 6.074, 22.369], [2.0, 6.058, 18.476], [8.366, 2.572, 22.172], [5.509, 7.821, 24.178], [9.75, 8.096, 19.635], [5.837, 2.571, 22.369], [1.629, 9.289, 18.252], [4.363, 9.571, 23.759], [0.766, 10.255, 13.868], [7.339, 7.691, 20.58], [5.508, 0.821, 24.181], [9.096, -0.23, 17.855], [0.586, 2.572, 22.371], [0.587, 9.574, 22.37], [6.95, 4.322, 22.655], [7.158, 0.91, 20.395], [1.699, 0.823, 22.659], [8.881, 6.355, 20.062], [9.792, 4.28, 20.093], [6.949, 7.822, 22.655], [2.974, 9.57, 19.877], [2.176, 4.354, 20.5], [4.321, 0.71, 20.278], [3.115, 9.573, 22.175], [4.363, 6.071, 23.758], [5.836, 6.071, 22.368], [3.115, 6.075, 22.174], [9.496, 8.15, 16.428], [4.985, 3.101, 19.491], [0.258, 7.822, 24.182], [6.888, 4.172, 20.509], [9.681, 1.024, 19.923], [8.495, 2.602, 20.06], [1.193, 4.316, 15.227], [7.949, 3.052, 18.242], [0.258, 0.821, 24.182], [5.069, 5.48, 19.626], [5.508, 4.321, 24.18], [6.873, 7.495, 14.544], [1.729, 7.455, 16.039], [2.707, 0.774, 11.852], [6.936, 1.781, 14.962], [5.846, 1.844, 15.906], [-0.052, 0.018, 15.675], [2.575, 5.852, 14.542], [5.143, 9.31, 14.728], [0.592, 0.944, 18.01], [5.66, 4.237, 19.835], [5.434, 7.086, 17.088], [3.409, 8.955, 16.311], [4.218, 9.85, 18.208], [9.976, 5.908, 18.164], [6.045, 8.42, 14.637], [7.547, 6.085, 18.615], [7.75, 0.768, 14.57], [5.565, 4.129, 14.146], [0.056, 4.233, 15.849], [6.053, 1.382, 17.147], [2.496, 10.275, 14.59], [1.97, 2.679, 18.53], [1.874, 0.765, 20.478], [4.347, 0.793, 13.823], [5.395, 2.458, 12.613], [6.849, 9.359, 18.759], [4.454, 5.562, 15.572], [8.99, 6.883, 14.47], [5.498, 5.924, 16.305]]}, "run_times": ["melt and quench of 2 cells with the learned potential PET-MAD, 64 runs (171 atoms): 2,069 to 6,524 s each on 4 vCPUs (AMD EPYC, Intel Xeon).", "r²SCAN relaxation, 128 runs (171 atoms): 123 to 849 s each on 16 vCPUs (AMD EPYC, Intel Xeon).", "HSE06 single point, 4 runs (171 atoms): 473 to 707 s each on 16 vCPUs (AMD EPYC)."]}